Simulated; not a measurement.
{"formula": "SrPd3Rh4O12", "space_group": "Im-3", "property": "magnetic moments under pressure", "method": {"name": "r²SCAN, from cells of slightly less and more volume with the shape and atoms relaxed, at 0 K", "program": "dft", "known_error": "In our tests of r²SCAN on three strongly magnetic metals, the net moment's fall with pressure was within 12% of the measured one in two of them, but three times too small in YFe₂, and in 29 crystals whose d ln m/d ln V was 1 or more, another meta-GGA found no magnetic order in half, and typically differed by a factor of two in the rest."}, "notes": ["The remaining notes are on the crystal's structure and ground state.", "Without a U, r²SCAN can turn an insulating oxide or halide with moments into a metal.", "r²SCAN can give a metal moments that are too large, or that the real one lacks, and can choose the wrong order."], "values": {"log_moment_slope_with_log_volume": 0.83, "hydrostatic_bulk_modulus_GPa": 230}, "structure": {"cell": {"a": 7.553}, "sites": [["Sr", "2a", 0, 0, 0], ["Pd", "6b", 0, 0.5, 0.5], ["Rh", "8c", 0.25, 0.25, 0.25], ["O", "24g", 0, 0.1776, 0.3059]], "relaxed_in": "r²SCAN", "starting_structure": "a calculated one from the Alexandria database"}, "ground_state": {"method": "r²SCAN", "program": "dft", "energy_above_hull_meV_per_atom": 50, "magnetic_order": "ferromagnetic"}, "notes_on_the_results": {"notes": ["With 2% less and more volume (steps of 0.02 in ln V), and the shape and atoms relaxed, in the same magnetic order, the pressure changes by +4.82 and −4.37 GPa, which is a bulk modulus of 230 GPa.", "The integral of the spin density's size, which is 0.11 μB per atom, changes by −1.39% when squeezed and by +1.93% when stretched, so d ln m/d ln V is 0.83. The net moment changes by −0.026 and +0.037 μB per formula unit."]}, "run_times": {"this_property": ["r²SCAN relaxation in a fixed cell, 3 runs (20 atoms, 8×8×8 k-mesh, spin-polarised): from 34 s (1 step) to 58 s (4 steps) on 16 vCPUs (Intel Xeon), summing to 2.5 min."]}}